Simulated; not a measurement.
{"formula": "Co2AlSi", "space_group": "P4/mmm", "property": "orbital make-up of the electronic states", "method": {"name": "r²SCAN, with Löwdin's projections of the states", "program": "our DFT code", "known_error": "In our tests on 61 crystals, our DFT code and VASP agreed within 0.05 eV on a centre and 1 point on a share nine times in ten, but another choice of orbitals often changes a share by 10 to 60% of itself, and typically moves a centre by 0.1 eV, or by 0.3 for an early metal's d and 0.7 for a metal's p."}, "notes": ["Our DFT code projects the states on free atoms' orbitals, made orthogonal by Löwdin's method, and our own script averages over energy, so counts and shares are approximate.", "A shell's centre is the mean energy of the middle 80% of its filled states, over all its element's atoms, and its marks are the means around their 10% and 90% points. Its count includes its share of the bonds, so a formally empty shell has one too.", "Energies are from the Fermi level, and states are counted down to −12 eV, or −17 for Al 3p and Si 3p. A shell may have gaps between its marks, so its centre is a mean and needn't be a level. Weight in a distant band can pull a mark far out, and the centre too.", "Densities of states are of both spins, and are converged to about 5%, except beside narrow peaks and in dips. Those at the Fermi level are averaged over about 0.1 eV, so beside a steep edge they take in its tail.", "The rest of the states lies in shells that aren't named, such as most elements' outer s, or in no orbital, as between the atoms. Most metals' empty p shells aren't projected on, so their neighbours' counts and shares take in part of that weight.", "The remaining notes are on the crystal's structure and ground state.", "r²SCAN puts the magnetic metals Cr, Fe and Co too low in energy beside many of their compounds, so one that has been made can seem unstable, most of all where that element is among its competing phases.", "r²SCAN can give a metal moments that are too large, or that the real one lacks, and can choose the wrong order."], "structure": {"cell": {"a": 3.93, "c": 2.801}, "sites": [["Co", "2e", 0, 0.5, 0.5], ["Al", "1a", 0, 0, 0], ["Si", "1c", 0.5, 0.5, 0]], "relaxed_in": "r²SCAN", "starting_structure": "a calculated one from the Alexandria database"}, "values": {"filled_shells": {"Co 3d": {"electrons_per_atom": 8.1, "centre_eV": -2.29, "lower_mark_eV": -4.7, "upper_mark_eV": -1.0}, "Al 3p": {"electrons_per_atom": 2.3, "centre_eV": -5.09, "lower_mark_eV": -10.3, "upper_mark_eV": -1.5}, "Si 3p": {"electrons_per_atom": 2.9, "centre_eV": -5.28, "lower_mark_eV": -8.9, "upper_mark_eV": -1.9}}, "states_at_the_fermi_level_per_eV_per_atom": 0.24, "mean_states_per_eV_per_atom_in_ranges_from_the_fermi_level": {"−1.5 to 0 eV": 0.78, "−0.3 to 0 eV": 0.29, "0 to 0.3 eV": 0.21, "0 to 1.5 eV": 0.36}, "shares_at_the_fermi_level_percent": {"Co 3d": 58, "Si 3p": 15, "Al 3p": 12, "the rest": 15}, "states_at_the_fermi_level_per_eV_per_atom_of_its_element": {"Co 3d": 0.28, "Al 3p": 0.12, "Si 3p": 0.14}}, "ground_state": {"method": "r²SCAN", "program": "our DFT code", "energy_above_hull_meV_per_atom": 9, "magnetic_order": "ferromagnetic"}, "notes_on_the_results": {"notes": ["Within 1.5 eV of the Fermi level the density of states, per eV and atom and averaged over about 0.1 eV, is highest (1.81) at −1.40 eV. It stays above half of that from −2.38 to −1.07 eV, which reaches beyond those 1.5 eV. Within 1.5 eV of the Fermi level it is lowest (0.13) at +0.70 eV.", "The remaining notes are on the crystal's structure and ground state.", "The crystal lies 9 meV per atom above another structure of this formula, one built by analogy with a form of Fe₂AlSi, in space group Fm-3m."]}, "run_times": {"this_property": ["Our DFT code, r²SCAN single point with density of states (4 atoms, 1,053 k-points, 6,647-point k-mesh for the density of states, spin-polarised): 39 s on 4 vCPUs (AMD EPYC)."]}}